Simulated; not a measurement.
{"formula": "K2VCl4F2", "space_group": "C2/m", "property": "electric field gradients and quadrupole couplings", "method": {"name": "r²SCAN+U+rVV10 (U = 1 eV on V)", "program": "dft", "known_error": "In our tests on 74 crystals, none a known magnet or with a U, 83 quadrupole couplings lay typically 10% from the measured ones, but small ones can be far off, and in four salts with nearly degenerate d orbitals Fe's Mössbauer splittings were mostly 1.6 to 3 times too large."}, "notes": ["The gradients are for atoms at rest. Vzz is the tensor's principal value of largest size. A coupling is the size of eQVzz/h, for the isotope's tabulated quadrupole moment Q (Stone, IAEA, INDC(NDS)-0833, 2021).", "The gradients are those of the magnetic state, whose order, uneven filling of the orbitals or slight distortion can give a site a gradient or an asymmetry that the structure's symmetry forbids. Where it makes a site's atoms differ, the largest is given. An NQR line leaves out the hyperfine field of that order, which would split it.", "The remaining notes are on the crystal's structure and ground state.", "In our tests on five chlorides and bromides, the gap in r²SCAN with a U was up to 1.5 eV too narrow. We have tested no fluoride, whose gap may be several eV too narrow.", "r²SCAN+U+rVV10 can choose the wrong magnetic order, or give one to a crystal that really has none.", "A U can give moments to a compound with one d electron that really has none, as it does the metal SrVO₃, and VO₂, whose ions really pair."], "caution": "Some of these results are doubtful; see the notes after them.", "values": {"sites": {"K": {"Vzz_1e21_V_per_m2": 0.55, "asymmetry": 0.11, "isotope": "39K", "quadrupole_coupling_size_MHz": 0.799, "highest_NQR_line_MHz": 0.4}, "V": {"Vzz_1e21_V_per_m2": 0.181, "asymmetry": 0.97, "isotope": "51V", "quadrupole_coupling_size_MHz": 0.227, "highest_NQR_line_MHz": 0.044}, "Cl": {"Vzz_1e21_V_per_m2": 10.7, "asymmetry": 0.15, "Vzz_axis": "towards a neighbouring V", "isotope": "35Cl", "quadrupole_coupling_size_MHz": 21.1, "highest_NQR_line_MHz": 10.6}, "F": {"Vzz_1e21_V_per_m2": 3.95, "asymmetry": 0.0}}}, "structure": {"cell": {"a": 10.839, "b": 6.927, "c": 6.856, "beta": 129.04}, "sites": [["K", "4i", 0.2509, 0, 0.7885], ["V", "2a", 0, 0, 0], ["Cl", "8j", 0.0263, 0.2401, 0.2664], ["F", "4i", 0.2084, 0, 0.1664]], "relaxed_in": "r²SCAN+U+rVV10 (U = 1 eV on V)", "starting_structure": "a calculated one, made by putting other elements into a structure from the Materials Project or the Crystallography Open Database and relaxing it with the learned potential PET-OMat"}, "ground_state": {"method": "r²SCAN+U+rVV10", "program": "dft", "energy_above_hull_meV_per_atom": 0, "magnetic_order": "antiferromagnetic"}, "notes_on_the_results": {"notes": ["By Löwdin's projections, Cl's p orbital along the axis of Vzz holds 1.71 electrons, and the two across it 1.92 each on average. These counts move charge from anions to cations, so they compare only between sites with like neighbours, and to about 0.03 electron. In our tests such counts followed large changes of a gradient, but not always those of about 10%.", "Where the asymmetry is near 1, Vzz's sign and axis say little.", "The remaining notes are on the crystal's structure and ground state.", "The electrons with a U may settle in several states, and this is the lowest that a search found in this cell."]}, "run_times": {"this_property": ["r²SCAN+U+rVV10 single point with electric field gradients (18 atoms, 96 k-points, spin-polarised): 33 s on 16 vCPUs (Intel Xeon).", "r²SCAN+U+rVV10 single point (18 atoms, 96 k-points, spin-polarised): 37 s on 16 vCPUs (Intel Xeon).", "Together these used 19 vCPU-minutes."]}}